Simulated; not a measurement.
{"formula": "BiIn2WO8", "space_group": "Cmmm", "property": "optical response and colour of a metal", "method": {"name": "r²SCAN", "program": "dft", "known_error": "In our tests on 21 metals, its reflectance near 633 nm missed the measured one by 4 percentage points in the median, but by 19 to 28 in copper, TiN and AuAl₂, and in an earlier test by 38 in VN."}, "notes": ["The spectrum is that of independent particles, without local fields or spin–orbit coupling. The free electrons' damping isn't calculated, but taken as 0.1 eV. The transitions between bands are smeared by 0.1 eV, and their lifetimes, which would smooth peaks and dips, are left out.", "A reflectance is a flat surface's at normal incidence, and the colour is that of its mirror reflection in daylight. They and ε are means over polarisations. The film is free-standing and has that mean ε, and the sunlight is AM1.5G. The sphere is far smaller than the wavelength, and a value for a range is a mean over photon energy.", "The lowest plasmon is taken as the first energy at which ε₁ rises through zero with an ε₂ under 2, or under 5 if that zero is sharp. The strongest peak of energy loss can lie far higher."], "values": {"unscreened_plasma_energy_of_free_electrons_eV": 2.87, "least_unscreened_plasma_energy_over_polarisations_eV": 0.09, "polarisation_of_plasmon_and_onset": "along a", "lowest_plasmon_eV": 1.38, "interband_onset_eV": 1.77, "width_of_clear_window_above_plasmon_eV": 0.4, "reflectance_percent": {"450 nm": 19, "550 nm": 16, "633 nm": 15, "650 nm": 14}, "permittivity_at_633_nm": {"ε1": 4.6, "ε2": 1.4}, "interband_ε2": {"0.5 eV": 0.0, "0.75 eV": 0.0, "1 eV": 0.0, "1.25 eV": 0.01, "1.5 eV": 0.23, "2 eV": 1.4, "3 eV": 2.2, "5 eV": 6.4}, "colour_CIELAB": {"L*": 47, "a*": 0, "b*": -6, "C*": 6}, "sunlight_absorbed_by_an_opaque_piece_percent": 73, "daylight_through_a_10_nm_film_percent": 80, "width_of_hyperbolic_range_eV": 1.02, "absorption_of_a_small_sphere_in_water_um2_per_um3": {"400 to 700 nm": 7.5, "700 to 1350 nm": 15}, "mean_interband_ε2_from_800_to_2500_nm": 0.03}, "structure": {"cell": {"a": 6.783, "b": 6.955, "c": 6.613}, "sites": [["Bi", "2a", 0, 0, 0], ["In", "4l", 0, 0.5, 0.2593], ["W", "2d", 0, 0, 0.5], ["O", "4g", 0.3132, 0, 0], ["O", "4h", 0.2848, 0, 0.5], ["O", "8n", 0, 0.1865, 0.2846]], "relaxed_in": "r²SCAN", "starting_structure": "a calculated one from the Alexandria database"}, "ground_state": {"method": "r²SCAN", "program": "dft", "energy_above_hull_meV_per_atom": 70, "magnetic_order": "none"}, "notes_on_the_results": {"notes": ["The free electrons' plasma energy is 2.87 eV (3.5 along a, 0.1 along b and 3.5 along c). The plasmon is given for light polarised along a, where the crystal conducts best. With the transitions between bands, the lowest plasmon lies at 1.38 eV, where that polarisation's ε₁ rises through zero and ε₂, with the free electrons' part, is 0.60. By axis, the lowest plasmons are: 1.38 eV along a, none under 8 eV along b and 1.31 eV along c.", "Up to 8 eV, the mean ε₂ of the transitions between bands has local peaks of 2.8 at 2.8 eV, 7.4 at 4.6 eV and 3.8 at 6.7 eV. For light polarised along a, the ε₂ of the transitions between bands first reaches 1 at 1.77 eV. It stays under 1 from the plasmon up to 1.77 eV, which is a clear window of 0.40 eV.", "At 633 nm, depending on the polarisation, it reflects 11% along a, 17% along b and 16% along c, a contrast of 6 points.", "Between 0.5 and 5 eV, a small sphere of it in water absorbs with its most prominent peak at 1.12 eV, where its cross-section for each volume is 70 μm² per μm³ and ε is −3.8 + 0.89i for the polarisation that absorbs most. The sphere's plasmon needs ε₁ near −3.5 and a small ε₂.", "From 0.3 eV, the lowest energy that is looked at, to 1.32 eV the crystal is hyperbolic: ε₁ is negative for one polarisation and positive for another, and in both larger in size than ε₂. The loss matters least at 0.83 eV, where ε is −12 + 2.2i along a, 4.9 + 0.00i along b and −11 + 2.1i along c. Its upper end is set by the negative ε₁, and just beyond it ε is −0.57 + 0.59i along a.", "The remaining notes are on the crystal's structure and ground state.", "The ground state's Fermi level lies about 1.0 eV below a gap of about 0.8 eV, with 1 hole between them for every 12 atoms."]}, "run_times": {"this_property": ["r²SCAN single point with independent-particle optics (12 atoms, 392 k-points, 196-point k-mesh for the optics, 107 bands, k·p interpolation between the k-points): 64 s on 4 vCPUs (AMD EPYC)."]}}